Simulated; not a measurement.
{"formula": "Nb12RuAu3", "space_group": "Pmmm", "property": "relaxed structure and formation energy", "method": {"name": "r²SCAN", "program": "our DFT code", "known_error": "On alloys and other crystals with few anions or none in our tests, it missed measured formation enthalpies by 0.05 eV per atom and volumes by 1.5% on average. Its competing phases and elements may have used any of our builds. Put on one zero, their energies agreed within 0.13 meV per atom in nine of ten, but about one magnetic run in fifty ended in another state."}, "notes": ["A learned potential took the relaxation's first steps, and DFT finished it. No distortion of lower symmetry was looked for, except any that an order of spins or orbitals brings, so the crystal may be unstable against one.", "The values with spin–orbit coupling rest on a further run, with no atom moved. All the others leave it out. In our tests on six compounds, our DFT code and VASP differed by 0.01 eV per atom on average in the coupling's effect on the formation energy.", "The hull is built from a list of measured and predicted phases of these elements, in the same method. Most of those were relaxed by a learned potential and then loosely by DFT, which in a few left the potential's cell as it was.", "In our tests the cohesive energies of 22 transition metals missed by 0.4 eV per atom on average, and a compound carries its elements' errors in proportion.", "The states at the Fermi level are averaged over about 0.1 eV.", "A label such as Nb1 counts that element's sites, in the structure's order.", "The formation energy is relative to bcc Nb, hcp Ru and fcc Au.", "Our list of phases has no other structure of this formula, so none was compared."], "values": {"formation_energy_eV_per_atom": -0.164, "energy_above_hull_meV_per_atom": 2, "cohesive_energy_eV_per_atom": 6.02, "band_gap_eV": 0.0, "states_at_fermi_level_per_eV_per_atom": 1.13, "unenhanced_sommerfeld_coefficient_mJ_per_K2_per_mol_of_atoms": 2.66, "density_g_per_cm3": 10.67, "volume_Å3_per_atom": 17.57, "magnetic_order": "none", "formation_energy_with_spin_orbit_eV_per_atom": -0.19, "band_gap_with_spin_orbit_eV": 0.0, "states_at_fermi_level_with_spin_orbit_per_eV_per_atom": 1.11, "dimensions_of_bonding": 3, "is_polar": false, "nearest_neighbours_Å": {"Nb–Nb": 2.52, "Nb–Ru": 2.85, "Nb–Au": 2.91}, "neighbours": {"Nb1 and Nb3": "10 Nb (2 at 2.52 to 2.66 and 8 at 3.14 to 3.18 Å), 2 Ru at 2.89 Å and 2 Au at 2.91 to 2.92 Å", "Nb2 and Nb4": "10 Nb (2 at 2.59 to 2.63 and 8 at 3.19 to 3.23 Å) and 4 Au at 2.91 Å", "Nb5": "10 Nb (2 at 2.55 to 2.65 and 8 at 3.14 to 3.23 Å), 1 Ru at 2.85 Å and 3 Au (2 at 2.92 and 1 at 2.94 Å)", "Ru": "12 Nb (4 at 2.85 and 8 at 2.89 Å) [icosahedron]", "Au1 and Au2": "12 Nb at 2.91 to 2.94 Å [icosahedron]"}, "lowest_mixture_of_other_formulas": [{"formula": "Nb6RuAu", "space_group": "Pm-3", "share_of_atoms": 0.5, "formation_energy_eV_per_atom": -0.198, "structure_is_by_analogy": true}, {"formula": "Nb13Au3", "space_group": "Pmmm", "share_of_atoms": 0.353, "formation_energy_eV_per_atom": -0.11, "structure_is_by_analogy": true}, {"formula": "Nb3Au2", "space_group": "I4/mmm", "share_of_atoms": 0.147, "formation_energy_eV_per_atom": -0.193, "structure_is_from": "the Materials Project"}], "energy_above_that_mixture_meV_per_atom": 2}, "structure": {"cell": {"a": 5.195, "b": 5.202, "c": 10.4}, "sites": [["Nb", "2i", 0.2562, 0, 0], ["Nb", "2j", 0.2497, 0, 0.5], ["Nb", "2r", 0, 0.5, 0.1213], ["Nb", "2r", 0, 0.5, 0.3744], ["Nb", "4v", 0.5, 0.2544, 0.2455], ["Ru", "1f", 0.5, 0.5, 0], ["Au", "1h", 0.5, 0.5, 0.5], ["Au", "2q", 0, 0, 0.2491]], "relaxed_in": "r²SCAN", "before_relaxation": {"source": "a guess, made by putting other elements into another crystal's structure, and relaxing or resizing it with learned potentials", "space_group": "Pmmm", "cell": {"a": 5.199, "b": 5.208, "c": 10.389}, "sites": [["Nb", "2i", 0.2544, 0, 0], ["Nb", "2j", 0.2495, 0, 0.5], ["Nb", "2r", 0, 0.5, 0.122], ["Nb", "2r", 0, 0.5, 0.3744], ["Nb", "4v", 0.5, 0.2532, 0.2435], ["Ru", "1f", 0.5, 0.5, 0], ["Au", "1h", 0.5, 0.5, 0.5], ["Au", "2q", 0, 0, 0.2495]]}}, "notes_on_the_results": {"notes": ["The relaxed crystal is itself among the listed phases, one built by analogy with a form of Nb₁₂IrAu₃.", "No lower state came from starting with parallel or opposed spins. The first, coarse run had moments, which died in the relaxation."]}, "run_times": {"relaxation_and_ground_state": ["The learned potential PET-MAD, first guess at the structure, which DFT may not use (16 atoms): 11 s on 4 vCPUs (Intel Xeon).", "Our DFT code, r²SCAN single point, 4 runs (16 atoms): from 17 s (150 k-points, light settings) to 28 s (36 k-points, spin-polarised) on 4 vCPUs (AMD EPYC), summing to 82 s.", "Our DFT code, r²SCAN single point, 18 runs: from 13 s to 47 s (both of those: 16 atoms, 144 k-points, spin-polarised, light settings) on 16 vCPUs (AMD EPYC), summing to 6.9 min.", "Our DFT code, r²SCAN relaxation, 2 runs (16 atoms, 144 k-points, spin-polarised, 5 steps): 43 to 46 s each on 16 vCPUs (AMD EPYC).", "Our DFT code, r²SCAN single point with band energies (16 atoms, 180 k-points, bands at 170 k-points): 23 s on 16 vCPUs (AMD EPYC).", "Our DFT code, r²SCAN single point with density of states (16 atoms, 64 k-points, 512-point k-mesh for the density of states): 14 s on 16 vCPUs (AMD EPYC).", "Our DFT code, r²SCAN+SOC single point with density of states (16 atoms, 64 k-points, 512-point k-mesh for the density of states): 44 s on 16 vCPUs (AMD EPYC).", "Together these used 2.7 vCPU-hours."]}}